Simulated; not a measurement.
{"film": "amorphous In–Ga oxide (In:Ga = 1:5)", "defect": "one added H", "method": "Plane-wave PAW DFT in VASP 6.6.1, with the potentials In_d, Ga_d_GW, Zn, O and H, at 450 eV, in a periodic amorphous cell of about 72 metal atoms, made self-consistent at the one k-point (¼, ¼, ¼). Each run begins with a rough one in PBEsol, which in a charged cell gives a BRMIX warning, as it starts from neutral atoms. Every run is a single point at a structure that r²SCAN relaxed in our DFT code, in a cell that a learned potential had quenched. A defect's structure is a minimum from a search about one site. It needn't be the lowest there, nor its charge the stable one. The cell has one defect for about 100 O, and a uniform background cancels any charge. Its O are matched to the perfect film's by the least movement, which also names any vacant site, and a distance from the defect is from the nearest of that site and its H. r²SCAN and LAK are meta-GGAs, and HSE06 is a screened hybrid. A quadrupole coupling, as NMR sees it, is C_Q = eQV_zz/h, where V_zz is the largest principal value in size of the electric field gradient at the nucleus, with the atoms at rest and no spin. η is that tensor's asymmetry, from 0 to 1, and near 1 the sign of C_Q means little. Q is 2.85783 for ²H, −25.58 for ¹⁷O, 772 for ¹¹⁵In, 107 for ⁷¹Ga and 122 for ⁶⁷Zn, in mb (Pyykkö, Mol. Phys. 116, 1328, 2018), the last good to 8%. The cores are frozen, so their polarisation is left out. The atoms described are any H, any hydroxyl's O, the nearest metal to any H on metal and, where electrons are trapped, the nearby metal or pair of metals whose spheres gain most s electrons in r²SCAN. Beside an H, those must also match the metals that hold the electrons in our DFT code. If that leaves no O or no metal, the most changed one is added, which is that within 4 Å whose 1s level the defect moves most, up or down. In, Ga and Zn count as bonded to O within 2.65, 2.35 and 2.5 Å, and to H within 2.45, 2.2 and 2.25, and H to O within 1.3.", "film's_making": "The film is modelled by 8 cubic, periodic and stoichiometric cells of 180 atoms, with no surface and no hydrogen of their own. A learned potential cooled each from a melt, at 10 K/ps from 1,900 to 700 K, at no pressure. r²SCAN relaxed the cells to zero pressure, though a cube keeps a shear stress of about 1 GPa, and aged them: it put a vacancy (neutral, and +2) or a proton at each O, or a hydride beside each metal atom, relaxed, undid that and relaxed again, and kept any form that was over 0.04 eV lower with no O–O or metal–metal bond. A wider search can still find lower ones. A sputtered or ALD film isn't made so, and its structure may differ.", "known_errors": "Against PySCF's r²SCAN with all electrons in 11 small molecules, the gradients at In, Ga and Zn were on average 10 to 12% too small with the usual potentials, and 2 to 4% with semicore ones, which free the next s and p shells. With either they were about 4% too small at O, and 3% too large at H. In four cells of amorphous InGaZnO₄, semicore potentials raised In's by 10%, Ga's by 9% and Zn's by 4%. No value here is corrected for that. In five defects' cells with the usual potentials, a cutoff of 600 eV or four k-points moved an element's in r²SCAN by under 1% on average. No larger cell was tried, and no second code has repeated a film.", "lab_check": "Against seven measured couplings of Zn, Ga and O in crystalline oxides and hydroxides, r²SCAN's median miss was 20%, which misses our bar of 15%, LAK's 20% and HSE06's 18%. r²SCAN's were 20 to 26% too small at three Ga, 43% at the one Zn, and up to 17% too large at three O. With semicore potentials, which we tried afterwards, its median miss was 18%. We found none at In or H, or in a film.", "series": "Quadrupole couplings: added H atoms in amorphous In–Ga oxide (In:Ga = 1:5)", "cell": {"name": "cell 6, site 110", "atoms_with_no_defect": "In12 Ga60 O108", "side_Å": 13.13, "film's_density_g/cm³": 5.5}, "charge": "−1", "hydrogen_is": "a hydroxyl", "atoms_within_4_Å_of_the_defect_or_described_below,_by_their_numbers_in_this_cell,_xyz_in_Å": "H 180: 0.00 0.00 0.00; O 76: -0.18 0.29 -0.94; Ga 70: 0.58 -1.31 1.62; Ga 60: 1.45 0.02 -1.79; In 0: -1.88 -0.66 -1.75; O 121: -1.29 -1.06 2.28; O 82: -1.87 -2.26 -0.37; O 90: 2.56 1.22 -0.87; O 110: -2.98 0.04 -0.07; Ga 18: -2.72 -1.37 1.14; O 117: 2.16 -1.68 -1.81; O 140: 0.32 -3.24 1.33; O 179: 1.20 1.26 -3.15; Ga 31: 3.42 0.98 0.72; O 125: -2.08 2.45 1.71; O 115: -0.08 -1.56 -3.34; Ga 40: -0.76 -3.67 -0.19; Ga 43: -3.44 1.38 1.07; O 78: 3.68 -0.87 0.95; O 93: 1.69 -1.50 3.18; O 151: -1.85 0.62 -3.39; O 113: 2.77 1.75 2.26", "about_this_form": ["This form is a minimum in r²SCAN, but not in HSE06. Relaxing it in HSE06 in our DFT code led to another structure, with a move of 0.6 Å. All values here, HSE06's included, are at r²SCAN's structure.", "In r²SCAN this form's highest filled level lies over the conduction edge or within 0.3 eV of it, so in a larger cell the band may take its electrons.", "Its H is bonded as at charge +1, and metals nearby trap the two further electrons. Except in Ga-rich films with no In, such forms nearly always lie over their site's form at +1 in HSE06, even with the Fermi level at the conduction edge."], "nuclei": [{"nucleus": "²H of atom 180", "is": "a hydroxyl's H", "neighbours_(and_how_many_O_each_metal_has)": "nearest O at 1.001 and 2.83 Å; its O has Ga at 1.86 Å (4 O), In at 2.11 Å (6 O)", "C_Q_MHz": {"r²SCAN": 0.211, "LAK": 0.208, "HSE06": 0.21}, "η": {"r²SCAN": 0.08, "LAK": 0.09, "HSE06": 0.08}}, {"nucleus": "¹⁷O of atom 76", "is": "a hydroxyl's O", "neighbours_(and_how_many_O_each_metal_has)": "Ga at 1.86 Å (4 O), In at 2.11 Å (6 O); H at 1.001 Å", "from_the_defect_Å": 1.0, "in_the_perfect_film": "Ga at 1.86 Å (4 O), Ga at 1.86 Å (4 O), In at 2.11 Å (6 O)", "moved_from_there_Å": 0.93, "in_the_perfect_film_in_r²SCAN": {"C_Q_MHz": 5.7, "η": 0.52}, "C_Q_MHz": {"r²SCAN": 5.4, "LAK": -5.38, "HSE06": 5.48}, "η": {"r²SCAN": 0.97, "LAK": 0.91, "HSE06": 0.89}}, {"nucleus": "⁷¹Ga of atom 70", "is": "a metal with a share of the trapped electrons", "neighbours": "O at 1.93, 1.97 and 2.00 Å; nearest metal Ga at 3.08 Å", "from_the_defect_Å": 2.16, "in_the_perfect_film": "O at 1.77, 1.85, 1.86 and 1.86 Å; nearest metal Ga at 3.13 Å", "moved_from_there_Å": 0.68, "s_electrons_gained_in_r²SCAN": 0.23, "in_the_perfect_film_in_r²SCAN": {"C_Q_MHz": -15.0, "η": 0.6}, "C_Q_MHz": {"r²SCAN": -23.0, "LAK": -24.3, "HSE06": -24.4}, "η": {"r²SCAN": 0.52, "LAK": 0.48, "HSE06": 0.48}}], "other_atoms_within_4_Å": {"columns": "the atom (and its neighbours), its distance from the defect in Å, C_Q in MHz in the perfect film in r²SCAN, the same here in r²SCAN, LAK and HSE06, and η here in r²SCAN", "rows": ["Ga 60 (4 O) 2.31 -17.1 -18.6 -18.6 -19.3 0.61", "In 0 (6 O) 2.65 -235 271 268 282 0.52", "O 121 (Ga3) 2.83 6.17 6.22 5.86 6.35 0.19", "O 82 (InGa2, was InGa3) 2.95 -2.35 5.24 4.95 5.43 0.46", "O 90 (InGa2) 2.96 5.35 5.59 5.17 5.83 0.47", "O 110 (InGa2) 2.98 5.26 5.11 4.77 5.33 0.22", "Ga 18 (5 O) 3.25 -20.3 15.2 15.5 15.8 0.54", "O 117 (Ga3) 3.28 5.47 5.67 5.30 5.89 0.38", "O 140 (Ga3) 3.52 4.14 4.03 3.77 4.12 0.53", "O 179 (InGa2) 3.59 5.25 5.32 4.93 5.53 0.48", "Ga 31 (4 O) 3.63 -15.8 -15.8 -15.7 -16.2 0.46", "O 125 (Ga3) 3.64 5.96 5.91 5.48 6.14 0.30", "O 115 (InGa2) 3.69 4.55 4.10 3.93 4.22 0.74", "Ga 40 (4 O, was 5 O) 3.75 10.4 19.2 19.5 19.8 0.77", "Ga 43 (4 O) 3.86 11.5 14.2 14.3 14.7 0.40", "O 78 (Ga3) 3.90 5.93 6.14 5.80 6.40 0.10", "O 93 (Ga3, was Ga2) 3.90 -4.50 5.45 5.07 5.61 0.27", "O 151 (InGa2) 3.91 5.23 5.20 4.90 5.39 0.68", "O 113 (Ga3) 3.98 5.64 5.21 4.83 5.40 0.18"]}, "run_times": ["r²SCAN ground state, with core levels and field gradients, in VASP, 2 runs (180 to 181 atoms): 646 to 748 s each on 16 vCPUs (Intel Xeon).", "LAK ground state, with core levels and field gradients, in VASP (181 atoms): 660 s on 16 vCPUs (Intel Xeon).", "HSE06 ground state, with core levels and field gradients, in VASP (181 atoms): 3,372 s on 16 vCPUs (AMD EPYC)."]}